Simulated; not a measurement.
{"formula": "ZnIn2Te4", "space_group": "I-4", "property": "the gap and the moments in a hybrid functional", "method": {"name": "a hybrid functional, starting from the crystal as relaxed in r²SCAN+rVV10", "program": "dft", "settings": {"hybrid": "B3LYP"}, "run_in": "B3LYP", "as_run": ["The DFT code calculated the crystal as relaxed in r²SCAN+rVV10, with no atom moved, in B3LYP, which has 20% exact exchange at every range, with parameters fitted to molecules."], "in_general": "Bands and any moments are made self-consistent in the hybrid from the ground state's magnetic order, with atoms held and without spin–orbit coupling. The less a crystal screens, the more exact exchange it needs. In our tests against 125 nonmagnetic solids' measured gaps, HSE06 was mostly nearer where PBE0 gave under 5 eV, which averaged 0.5 too wide. PBE0 was nearer above. Beyond 6.5 eV both fell short. The DFT code gives the levels and the moments, and our own scripts find the band edges among them.", "caveats": ["Spin–orbit coupling, which is left out, may narrow this gap. In our tests on 257 tellurides, pooled over methods from PBE and r²SCAN to hybrids and G₀W₀, it took 0.2 eV off the gap in the median, and up to 0.6."]}, "notes": ["The DFT code calculated the crystal as relaxed in r²SCAN+rVV10, with no atom moved, in B3LYP, which has 20% exact exchange at every range, with parameters fitted to molecules."], "structure": {"cell": {"a": 6.157, "c": 12.335}, "sites": [["Zn", "2a", 0, 0, 0], ["In", "2b", 0, 0, 0.5], ["In", "2c", 0, 0.5, 0.25], ["Te", "8g", 0.2134, 0.2648, 0.8676]], "relaxed_in": "r²SCAN+rVV10", "starting_structure": "a calculated one from the Materials Project"}, "values": {"band_gap_by_B3LYP_in_eV": 1.99}, "notes_on_the_results": {"notes": ["Band gap (B3LYP): 1.99 eV, direct, at Γ. Spin–orbit coupling, which is left out, may narrow this gap. In our tests on 257 tellurides, pooled over methods from PBE and r²SCAN to hybrids and G₀W₀, it took 0.2 eV off the gap in the median, and up to 0.6. r²SCAN+rVV10's own gap is 1.37 eV, and direct."]}, "run_times": {"this_calculation": ["B3LYP single point with band energies (7 atoms, 75 k-points, bands at 3 k-points): 95 s on 16 vCPUs (Intel Xeon)."]}}